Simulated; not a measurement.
{"material": "amorphous SiO₂/largely crystalline HfO₂ with an oxide layer of 75% Lu and 25% Pm", "family": "dipole layers between amorphous silica and largely crystalline hafnia", "design": {"dopant": "Pm", "codopant": "Lu", "share": 75}, "added_cations_1e14_per_cm2": {"Lu": 5.44, "Pm": 1.81}, "method": "Learned potentials made this structure. NEP89 quenched the two films, and PET-MAD relaxed them, and then, with every mass set to 25 u, melted the middle of the stack at 5000 K, held it at 3200 K for 4.5 ps, cooled it to 1400 K in 9 ps and then to 100 K, and relaxed it. r²SCAN in our DFT code at 500 eV (PAW, Γ point, dipole correction) then relaxed it for up to 12 steps, towards 0.12 eV/Å. Atoms tagged 0 stayed where the potentials put them, and those tagged 2 moved as one body. The undoped stacks' and crystalline oxides' values were calculated beforehand in our DFT code, with the same PAW files. A threshold shift is the vacuum step of a blank, which is the same stack with a layer of HfO₂, less this stack's. The learned potential is poor for open 4f shells, so it melted La in place of Pm, and only the DFT relaxation tells the two apart. There Pm is trivalent, with its 4f electrons held in the core, so their levels are left out of the gap.", "check_against_measurements": "This method missed its check: for six elements, differences between mean shifts were 0.32 V off, where 0.25 was allowed and predicting no change gives 0.44. That supports a large change's direction, and not its size. The other quantities are unchecked. No measured shift was compared for Lu. No measured shift was compared for Pm.", "limits": "There is no silicon channel, gate metal or fixed charge, and the layer was put at the interface by hand. The potentials have no explicit long-range electrostatics. PET-MAD's energies favour large dipoles more than r²SCAN's do, so it probably exaggerates differences between layers. The slab's free faces can set its gap. The melt's height is fixed by an assumed volume for each oxide, which the added thickness mostly repeats.", "note": "This is one small glass. Its step scatters from glass to glass by 0.6 to 1.2 V, depending on the layer, so only the mean of many is a prediction. A state's shares are as our DFT code divides it among the atoms, and another division would give other shares.", "caution": "Some of these results are doubtful; see the notes after them.", "zero_of_the_shifts": "The blank only adds HfO₂ to HfO₂, which should shift nothing, yet its vacuum step lies 0.26 ± 0.05 V from that of the stack with no layer, for an unknown cause. So the zero of these shifts is unsure by about that much, and those from the blank were mostly more negative than the measured ones.", "threshold_shift_of_all_cells_V": {"mean": -0.288, "standard_error": 0.068, "cells": 128, "mean_from_the_stack_with_no_layer": -0.024}, "r2SCAN": {"vacuum_step_hafnia_less_silica_eV": -2.029, "slab_gap_eV": 3.505, "highest_filled_state_shares": {"Si": 0.03, "O": 0.94, "Hf": 0.0, "Lu": 0.03, "Pm": 0.0}, "lowest_empty_state_shares": {"Si": 0.0, "O": 0.41, "Hf": 0.59, "Lu": 0.0, "Pm": 0.0}, "threshold_shift_V": 0.197, "largest_force_left_eV_per_angstrom": 0.098, "dopants": {"Lu": {"effective_coordination_number": 5.01, "oxygen_bond_angstrom": 2.204, "share_of_its_oxygens_on_Si": 0.71, "share_of_its_oxygens_on_Hf": 0.29}, "Pm": {"effective_coordination_number": 5.76, "oxygen_bond_angstrom": 2.414, "share_of_its_oxygens_on_Si": 0.54, "share_of_its_oxygens_on_Hf": 0.69}}, "Si_O_Si_bridges": 39, "oxygens_on_one_Si": 18, "O_O_bonds": 0}, "structure_from_the_learned_potentials": {"cell_angstrom": [10.5, 10.5, 29.0], "elements": "Si O O O O Si O Si O O O O O O O O Si O O O O Si Si O Si Si Si Si O O O O O O O O O Si O O O Si Si O O O Si O Si Si Si Si O O Si O O O O O O O Si Si O O Si Si O Si O O Hf O O O Hf O O Hf O Hf Hf Hf O O O Hf Hf Hf O O O O O O O O O O O Hf O Hf Hf O O O Hf Hf O Hf O Hf O O O O O Hf Hf O O O O O Hf O O O O Hf Hf O Hf O O O O O O O Hf Hf O Lu Lu O O O Pm O O O Lu O Pm O Lu Lu O O O Lu", "tags": "11111001100110100000000001110111011111111100100110011011011010110000000121211111112121121212121212212222112111111121222221222111221221112222122211111111111111111111", "positions_angstrom": [[2.567, 0.309, 10.891], [6.316, 6.179, 13.34], [4.289, 8.586, 12.462], [2.189, 9.934, 12.232], [4.072, 0.083, 10.301], [8.188, 0.898, 6.71], [1.486, 5.811, 5.061], [2.903, 4.516, 13.306], [9.199, 9.349, 12.91], [5.612, 6.841, 7.058], [10.018, 4.666, 8.32], [9.805, 3.208, 11.068], [6.433, 4.128, 17.764], [2.063, 1.444, 7.681], [8.518, 9.098, 10.411], [3.98, 1.221, 5.732], [5.26, 0.381, 6.303], [0.76, 6.857, 7.376], [5.217, 0.581, 7.904], [10.128, 4.132, 5.814], [8.543, 2.496, 7.037], [6.962, 6.324, 7.856], [1.515, 7.2, 5.97], [6.756, 0.891, 5.898], [4.861, 9.972, 9.012], [2.647, 8.428, 12.646], [9.039, 2.047, 10.233], [5.278, 9.489, 13.391], [9.312, 0.175, 5.736], [9.938, 5.975, 11.354], [8.047, 7.757, 14.683], [1.881, 7.31, 11.749], [3.102, 7.544, 6.184], [10.385, 8.662, 15.242], [6.997, 3.851, 12.36], [2.145, 1.796, 11.21], [6.233, 9.423, 9.627], [10.013, 3.094, 15.39], [1.627, 10.225, 9.725], [10.19, 1.418, 9.254], [6.799, 5.626, 9.298], [5.848, 4.612, 13.182], [1.259, 4.335, 5.774], [4.125, 8.691, 8.319], [1.518, 5.726, 9.677], [7.865, 5.227, 6.991], [2.407, 1.551, 6.051], [5.527, 8.371, 14.663], [9.016, 9.062, 14.506], [0.943, 5.465, 8.198], [9.067, 4.085, 7.069], [7.691, 9.143, 8.993], [4.345, 4.635, 12.568], [0.387, 9.993, 7.6], [8.187, 9.89, 11.772], [5.743, 3.775, 14.617], [1.448, 0.438, 5.355], [7.831, 2.845, 9.615], [1.675, 4.769, 12.169], [7.754, 7.709, 8.289], [8.498, 0.975, 11.467], [8.077, 10.421, 8.055], [6.584, 7.077, 14.655], [1.013, 6.021, 11.199], [0.643, 8.482, 5.418], [5.111, 9.277, 5.979], [0.287, 9.986, 5.977], [4.492, 8.036, 6.862], [2.027, 2.975, 5.317], [0.948, 0.635, 8.601], [1.867, 4.512, 7.278], [2.566, 2.974, 13.728], [8.672, 9.788, 22.4], [9.112, 4.404, 18.312], [4.791, 9.781, 23.887], [6.383, 2.838, 19.967], [10.415, 1.078, 19.819], [3.898, 1.082, 18.389], [0.686, 1.906, 15.642], [2.65, 6.15, 18.364], [4.694, 0.302, 14.137], [5.11, 8.053, 19.759], [0.837, 1.027, 23.497], [2.646, 10.017, 18.561], [7.557, 1.039, 22.117], [6.409, 8.341, 18.115], [9.216, 0.828, 18.146], [6.089, 1.034, 23.511], [4.932, 4.472, 16.453], [3.429, 6.272, 22.406], [3.621, 8.229, 18.284], [1.982, 9.774, 23.925], [3.724, 6.336, 20.209], [4.791, 6.276, 23.888], [0.998, 6.498, 19.622], [1.984, 6.272, 23.925], [1.028, 2.817, 20.053], [7.236, 6.288, 23.939], [1.986, 2.773, 23.924], [6.235, 6.263, 19.712], [4.841, 4.532, 21.923], [0.839, 8.025, 23.502], [4.837, 1.029, 21.925], [0.838, 4.524, 23.501], [2.582, 2.802, 18.596], [3.749, 9.808, 20.294], [4.794, 2.784, 23.88], [3.956, 4.438, 18.426], [7.898, 2.702, 18.329], [10.189, 8.007, 19.844], [1.676, 7.171, 16.863], [5.262, 1.098, 19.865], [2.706, 5.522, 14.513], [10.454, 4.616, 19.74], [10.084, 1.039, 21.913], [3.766, 2.762, 20.299], [10.089, 8.033, 21.918], [4.842, 8.024, 21.928], [10.042, 9.788, 23.871], [6.088, 4.534, 23.513], [8.674, 6.288, 22.406], [8.596, 2.711, 16.188], [7.559, 8.036, 22.12], [7.237, 2.785, 23.933], [7.234, 9.785, 23.93], [9.155, 8.365, 18.137], [5.284, 4.526, 19.904], [6.272, 9.801, 20.163], [2.31, 1.024, 22.109], [10.043, 6.282, 23.879], [8.97, 2.596, 20.142], [8.672, 2.788, 22.402], [3.427, 9.775, 22.408], [0.97, 9.622, 19.632], [7.676, 9.809, 18.678], [9.589, 2.678, 13.831], [10.086, 4.536, 21.917], [2.315, 8.023, 22.116], [7.559, 4.541, 22.122], [2.311, 4.524, 22.111], [1.446, 4.48, 18.222], [10.045, 2.784, 23.873], [6.09, 8.031, 23.515], [3.427, 2.776, 22.403], [8.558, 10.451, 15.23], [8.149, 4.729, 10.626], [2.991, 1.44, 15.179], [2.333, 8.13, 14.193], [6.447, 6.11, 15.914], [10.424, 4.644, 15.427], [7.768, 6.339, 17.885], [8.96, 9.82, 20.308], [4.042, 6.194, 16.753], [2.413, 10.062, 16.442], [3.484, 8.127, 15.985], [9.027, 6.307, 20.247], [7.471, 1.941, 14.051], [3.573, 2.911, 16.488], [0.033, 0.063, 16.513], [0.789, 2.765, 12.397], [6.657, 1.013, 18.218], [6.705, 9.878, 12.604], [1.314, 1.151, 18.216], [0.874, 6.535, 15.099]]}, "structure_after_r2SCAN": {"cell_angstrom": [10.5, 10.5, 29.0], "elements": "Si O O O O Si O Si O O O O O O O O Si O O O O Si Si O Si Si Si Si O O O O O O O O O Si O O O Si Si O O O Si O Si Si Si Si O O Si O O O O O O O Si Si O O Si Si O Si O O Hf O O O Hf O O Hf O Hf Hf Hf O O O Hf Hf Hf O O O O O O O O O O O Hf O Hf Hf O O O Hf Hf O Hf O Hf O O O O O Hf Hf O O O O O Hf O O O O Hf Hf O Hf O O O O O O O Hf Hf O Lu Lu O O O Pm O O O Lu O Pm O Lu Lu O O O Lu", "tags": "11111001100110100000000001110111011111111100100110011011011010110000000121211111112121121212121212212222112111111121222221222111221221112222122211111111111111111111", "positions_angstrom": [[2.62, 0.415, 10.862], [6.92, 6.284, 13.268], [4.73, 8.811, 12.319], [2.484, 10.091, 12.267], [4.085, 0.147, 10.24], [8.188, 0.898, 6.71], [1.486, 5.811, 5.061], [3.506, 4.667, 13.194], [9.692, 9.529, 12.717], [5.612, 6.841, 7.058], [10.018, 4.666, 8.32], [10.094, 3.352, 10.928], [7.209, 4.475, 17.692], [2.063, 1.444, 7.681], [8.623, 9.184, 10.347], [3.98, 1.221, 5.732], [5.26, 0.381, 6.303], [0.76, 6.857, 7.376], [5.217, 0.581, 7.904], [10.128, 4.132, 5.814], [8.543, 2.496, 7.037], [6.962, 6.324, 7.856], [1.515, 7.2, 5.97], [6.756, 0.891, 5.898], [4.861, 9.972, 9.012], [3.1, 8.611, 12.522], [9.228, 2.195, 10.204], [5.721, 9.625, 13.315], [9.312, 0.175, 5.736], [10.421, 6.079, 11.527], [8.624, 7.993, 14.508], [2.344, 7.556, 11.538], [3.102, 7.544, 6.184], [10.997, 8.813, 15.024], [7.599, 3.928, 12.339], [2.262, 1.928, 11.088], [6.24, 9.415, 9.631], [10.651, 3.231, 15.26], [1.577, 10.282, 9.805], [10.212, 1.494, 9.136], [6.892, 5.649, 9.319], [6.46, 4.713, 13.14], [1.259, 4.335, 5.774], [4.125, 8.691, 8.319], [1.658, 5.78, 9.603], [7.865, 5.227, 6.991], [2.407, 1.551, 6.051], [6.068, 8.459, 14.513], [9.624, 9.266, 14.324], [0.943, 5.465, 8.198], [9.067, 4.085, 7.069], [7.696, 9.153, 8.988], [4.975, 4.707, 12.502], [0.387, 9.993, 7.6], [8.546, 10.036, 11.699], [6.414, 3.904, 14.586], [1.448, 0.438, 5.355], [8.001, 3.001, 9.636], [2.329, 5.054, 12.045], [7.754, 7.709, 8.289], [8.787, 1.133, 11.445], [8.077, 10.421, 8.055], [7.211, 7.242, 14.54], [1.458, 6.226, 11.157], [0.643, 8.482, 5.418], [5.111, 9.277, 5.979], [0.287, 9.986, 5.977], [4.492, 8.036, 6.862], [2.027, 2.975, 5.317], [0.948, 0.635, 8.601], [1.867, 4.512, 7.278], [3.073, 3.135, 13.542], [9.604, 10.142, 22.229], [9.908, 4.779, 18.119], [5.723, 10.136, 23.715], [7.269, 3.154, 19.844], [11.277, 1.427, 19.639], [4.748, 1.404, 18.207], [1.287, 2.046, 15.567], [3.458, 6.49, 18.226], [5.08, 0.34, 14.158], [5.954, 8.392, 19.576], [1.77, 1.381, 23.326], [3.48, 10.36, 18.404], [8.489, 1.394, 21.946], [7.256, 8.662, 17.962], [10.05, 1.145, 17.993], [7.021, 1.388, 23.339], [5.665, 4.782, 16.357], [4.361, 6.627, 22.235], [4.433, 8.562, 18.098], [2.914, 10.129, 23.753], [4.6, 6.702, 20.044], [5.724, 6.63, 23.717], [1.849, 6.831, 19.503], [2.916, 6.626, 23.754], [1.892, 3.17, 19.915], [8.169, 6.642, 23.767], [2.919, 3.127, 23.753], [7.092, 6.598, 19.546], [5.774, 4.886, 21.752], [1.772, 8.379, 23.33], [5.77, 1.384, 21.754], [1.771, 4.879, 23.329], [3.413, 3.14, 18.446], [4.627, 10.153, 20.118], [5.727, 3.138, 23.708], [4.759, 4.791, 18.292], [8.713, 3.06, 18.18], [11.038, 8.337, 19.661], [2.371, 7.432, 16.75], [6.118, 1.426, 19.684], [3.366, 5.634, 14.435], [11.276, 4.939, 19.552], [11.016, 1.393, 21.742], [4.666, 3.101, 20.125], [11.021, 8.387, 21.746], [5.774, 8.378, 21.757], [10.974, 10.142, 23.7], [7.02, 4.889, 23.341], [9.607, 6.642, 22.235], [9.217, 2.956, 16.053], [8.492, 8.39, 21.949], [8.169, 3.14, 23.761], [8.166, 10.14, 23.758], [10.003, 8.696, 17.93], [6.158, 4.836, 19.717], [7.14, 10.131, 20.006], [3.243, 1.379, 21.938], [10.975, 6.637, 23.708], [9.87, 2.985, 19.96], [9.605, 3.143, 22.23], [4.36, 10.13, 22.236], [1.818, 9.95, 19.466], [8.512, 10.145, 18.52], [10.188, 2.797, 13.727], [11.018, 4.89, 21.746], [3.247, 8.377, 21.945], [8.491, 4.896, 21.951], [3.243, 4.878, 21.94], [2.257, 4.816, 18.073], [10.977, 3.138, 23.702], [7.022, 8.386, 23.344], [4.359, 3.13, 22.231], [9.216, 10.652, 15.084], [8.481, 4.89, 10.505], [3.531, 1.738, 15.093], [2.908, 8.197, 14.056], [7.214, 6.323, 15.845], [11.131, 4.754, 15.236], [8.525, 6.671, 17.79], [9.828, 10.15, 20.135], [4.768, 6.506, 16.551], [3.015, 10.296, 16.327], [4.118, 8.438, 15.806], [9.87, 6.664, 20.061], [8.115, 2.136, 13.979], [4.239, 3.234, 16.37], [0.734, 0.122, 16.392], [1.178, 3.197, 12.219], [7.491, 1.345, 18.068], [7.138, 10.049, 12.601], [2.174, 1.5, 18.095], [1.553, 6.678, 15.014]]}, "notes_on_the_results": {"known_limit": "Where our DFT code holds a lanthanide's 4f shell in the core, it uses pslibrary's PAW files with an added f projector. That projector was set by agreement with VASP, so a repeat in VASP isn't wholly independent. "}, "run_times": ["melt and quench of 2 cells with the learned potential PET-MAD, 64 runs (164 atoms): 2,552 to 5,030 s each on 4 vCPUs (AMD EPYC, Intel Xeon).", "r²SCAN relaxation in our DFT code, 128 runs (164 atoms): 147 to 1,136 s each on 16 vCPUs (AMD EPYC, Intel Xeon).", "HSE06 single point in our DFT code, 4 runs (164 atoms): 464 to 1,301 s each on 16 vCPUs (AMD EPYC, Intel Xeon)."]}